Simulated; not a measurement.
{"formula": "Ni2Co3S8", "space_group": "P6_3mc", "property": "relaxed structure and formation energy", "method": {"name": "r²SCAN", "program": "dft", "known_error": "On magnetic metals in our tests, it missed measured formation enthalpies by 0.08 eV per atom and volumes by 2% on average. Its competing phases and elements may have used any of our builds. Put on one zero, their energies agreed within 0.13 meV per atom in nine of ten, but about one magnetic run in fifty ended in another state."}, "notes": ["A learned potential took the relaxation's first steps, and DFT finished it. No distortion of lower symmetry was looked for, except any that an order of spins or orbitals brings, so the crystal may be unstable against one.", "The hull is built from a list of measured and predicted phases of these elements, in the same method. Most of those were relaxed by a learned potential and then loosely by DFT, which in a few left the potential's cell as it was.", "In our tests the cohesive energies of 22 transition metals missed by 0.4 eV per atom on average, and a compound carries its elements' errors in proportion.", "The states at the Fermi level are averaged over about 0.1 eV.", "A label such as Ni1 counts that element's sites, in the structure's order.", "Our list of phases has no other structure of this formula, so none was compared."], "caution": "Some of these results are doubtful; see the notes after them.", "values": {"formation_energy_eV_per_atom": -0.399, "energy_above_hull_meV_per_atom": 98, "cohesive_energy_eV_per_atom": 4.02, "band_gap_eV": 0.0, "states_at_fermi_level_per_eV_per_atom": 0.48, "unenhanced_sommerfeld_coefficient_mJ_per_K2_per_mol_of_atoms": 1.13, "density_g_per_cm3": 4.71, "volume_Å3_per_atom": 14.93, "magnetic_order": "antiferromagnetic", "kind_of_order_is_decided_in_this_method": false, "net_moment_μB_per_formula_unit": 0.0, "dimensions_of_bonding": 3, "is_polar": true, "nearest_neighbours_Å": {"Ni–S": 2.12, "Co–S": 2.21}, "neighbours": {"Ni1": "4 S (1 at 2.12 and 3 at 2.14 Å) [NiS₄ tetrahedron]", "Ni2": "6 S (3 at 2.25 and 3 at 2.39 Å) [NiS₆ octahedron, angles 79 to 102°]", "Co": "6 S (3 at 2.21, 1 at 2.23 and 2 at 2.27 Å) [CoS₆ octahedron, angles 84 to 97°]", "S1": "3 Co at 2.23 Å", "S2": "1 Ni at 2.12 Å and 3 Co at 2.21 Å", "S3": "2 Co at 2.21 Å and 1 Ni at 2.25 Å", "S4": "2 Ni at 2.14 and 2.39 Å and 2 Co at 2.27 Å"}, "shortest_distances_of_other_pairs_Å": {"Co–Co": 3.28, "Ni–Co": 3.52, "Ni–Ni": 3.94}, "lowest_mixture_of_other_formulas": [{"formula": "Ni3Co3S8", "space_group": "R-3m", "share_of_atoms": 0.538, "formation_energy_eV_per_atom": -0.536, "structure_is_from": "Alexandria"}, {"formula": "CoS2", "space_group": "Pa-3", "share_of_atoms": 0.346, "formation_energy_eV_per_atom": -0.46, "structure_is_from": "the Materials Project"}, {"formula": "NiS2", "space_group": "Pa-3", "share_of_atoms": 0.115, "formation_energy_eV_per_atom": -0.429, "structure_is_from": "the Materials Project"}], "energy_above_that_mixture_meV_per_atom": 98}, "structure": {"cell": {"a": 6.59, "c": 10.323}, "sites": [["Ni", "2b", "1/3", "2/3", 0], ["Ni", "2b", "1/3", "2/3", 0.4015], ["Co", "6c", 0.166, 0.834, 0.6874], ["S", "2a", 0, 0, 0.0741], ["S", "2b", "1/3", "2/3", 0.7942], ["S", "6c", 0.1568, 0.8432, 0.3055], ["S", "6c", 0.4867, 0.5133, 0.5586]], "relaxed_in": "r²SCAN", "before_relaxation": {"source": "a calculated one from the Alexandria database", "space_group": "P6_3mc", "cell": {"a": 6.624, "c": 10.356}, "sites": [["Ni", "2b", "1/3", "2/3", 0], ["Ni", "2b", "1/3", "2/3", 0.3981], ["Co", "6c", 0.1657, 0.8343, 0.6875], ["S", "2a", 0, 0, 0.0736], ["S", "2b", "1/3", "2/3", 0.7934], ["S", "6c", 0.1561, 0.8439, 0.3054], ["S", "6c", 0.4862, 0.5138, 0.5586]]}}, "notes_on_the_results": {"notes": ["Through its 4 S, Ni1 shares corners with 3 Ni (Ni–S–Ni 121°) and 9 Co. Through its 6 S, Ni2 shares edges with 3 Co, and corners with 3 Ni (Ni–S–Ni 121°) and 6 Co. Through its 6 S, Co shares edges with 1 Ni and 4 Co, and corners with 5 Ni.", "The formation energy is relative to ferromagnetic fcc Ni, ferromagnetic fcc Co (lower in r²SCAN than its usual form) and orthorhombic S₈.", "The magnetic order is undecided, since the lowest states are too close to rank with confidence. DFT often gives a metal weak moments that the real one lacks, so this one's may not be real."]}, "run_times": {"relaxation_and_ground_state": ["The learned potential PET-OMat, first guess at the structure, which DFT may not use (26 atoms): 9 s on 4 vCPUs (Intel Xeon).", "r²SCAN single point, 3 runs (26 atoms): from 44 s (144 k-points, light settings) to 73 s (48 k-points, spin-polarised) on 4 vCPUs (Intel Xeon), summing to 2.9 min.", "r²SCAN single point, 24 runs: from 13 s (26 atoms, 75 k-points, spin-polarised, light settings) to 4.8 min (52 atoms, 72 k-points, spin-polarised, light settings) on 16 vCPUs (AMD EPYC), summing to 18 min.", "r²SCAN relaxation (26 atoms, 144 k-points, spin-polarised, 6 steps): 87 s on 16 vCPUs (AMD EPYC).", "r²SCAN single point, 2 runs (26 atoms, 144 k-points, spin-polarised, light settings): 1.7 to 5.5 min each on 16 vCPUs (AMD EPYC).", "r²SCAN single point with band energies (26 atoms, 320 k-points, bands at 103 k-points, spin-polarised): 1.7 min on 16 vCPUs (AMD EPYC).", "Together these used 7.8 vCPU-hours."]}}